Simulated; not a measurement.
{"kind": "a ferroelectric domain wall's energy and its barrier to moving", "material": "Hf₀.₅Zr₀.₅O₂ (ordered, in planes that alternate along c)", "phase": "the polar orthorhombic phase (Pca2₁), with its long axis a, its polar and spacer layers of oxygen stacked along b, and its polar axis c. Its non-polar parent is taken as the cubic fluorite", "condition": "on its own relaxed lattice", "wall": "180° wall on (010), with the tetragonal pattern reversed and the polar layers shifted by half a cell", "domains": "B is A under the operation (−a,−b,−c) about a cation's site of the cubic fluorite. The tetragonal pattern is the oxygen columns' alternating shift along a.", "route": "As the wall moves, each oxygen stays within its own tetrahedron of cations.", "method": "Plane-wave PAW DFT at 0 K, with no applied field and no zero-point energy, in our DFT code, whose builds are named with the runs below. The main method is r²SCAN+rVV10, on whose forces the structures were relaxed. The periodic cell has 132 sites and two walls, and is 55 Å long. Its first two vectors are the single domain's, and its third was free. The two domains were joined at a plane and relaxed. After a first, narrower search, the learned potential PET-MAD relaxed 180 shaken or shifted copies of one wall, in 2 rounds that each began from the lowest form so far. DFT relaxed 5 forms, that of the first search included, each with the second wall made an image of the first, and the wall's energy is half of the cell's excess. A form was barred if it changed the middle of a domain, moved the wall, left over 11.5 Å with no polar row, had a monoclinic layer or reversed the polarisation more than once. The step is a climbing elastic band of 19 images, on which one wall moves by 5.04 Å to its next like place, everywhere at once. PET-MAD relaxed 12 starting paths, and DFT 2 of them, with steps that the potential proposed. For those starts and steps, a rough term for long-range electric fields was added to the potential. r²SCAN and PBEsol each relaxed the main method's form again, on its own relaxed crystal's lattice, and its band too if that form lasted. The values in LDA and HSE06 are single points on the main method's structures, stretched to each one's own lattice, which tend to agree better than separate relaxations would. Our DFT code's energies are on a 4×4×1 k-mesh through Γ, where the relaxations had it shifted, at a cutoff of 540 eV (510 in HSE06). Its search for lower electronic states was on for each of those points, which were closed shells, without spin. A real wall moves far more easily, by small nuclei and with the help of heat.", "numerical_checks": "In a few early wurtzites and PbTiO₃, VASP's wall energies and barriers on the same structures lay within 3% of these. In 19 walls a search three times as wide changed no energy by over 0.1%, and lowered no barrier by over 3.4 mJ/m² (7%). In short cells of 17 wurtzites and PbTiO₃ the RPA's wall energies lay 3 to 14% over r²SCAN's, and its barriers within 9%. In AgI, CuI and CuBr its energies were 25 to 290% higher, and its barriers up to 41%. In nine fluorites its energies lay within 3%, but for the Pbca wall's, which were about 10 mJ/m² (35 to 71%) lower, and its barriers were up to 54% higher. In longer cells GaN's values moved by under 1%, and the energy and barrier of PbTiO₃'s 90° wall by 1.5 and 11%.", "series": ["Domain walls in Hf₀.₅Zr₀.₅O₂ (ordered, in planes that alternate along c), on its own relaxed lattice, changing the wall", "The 180° wall on (010), with the tetragonal pattern reversed and the polar layers shifted by half a cell, moving so that each oxygen stays within its own tetrahedron of cations, in bulk Hf₀.₅Zr₀.₅O₂ (ordered, in planes that alternate along c) that is strained across its polar axis, changing the biaxial strain", "The 180° wall on (010), with the tetragonal pattern reversed and the polar layers shifted by half a cell, moving so that each oxygen stays within its own tetrahedron of cations, in crystals of the fluorite family on their own lattices, changing the crystal"], "lab_check": "No measured wall energy, barrier or binding energy was found for HfO₂ or ZrO₂, so these values are unchecked. Of the first twelve 180° walls calculated in Hf₀.₅Zr₀.₅O₂, the main method's lowest is the one that is locally Pbca, which is the one that has been imaged (PMC8814215). That is a weak test, since earlier calculations agree. A preprint's line scans find more La at two of HfO₂'s walls than in the domains (arXiv:2603.15041), and our mark, set beforehand, was that La paired with a vacancy binds by over 0.05 eV at more than half of the walls. It does so at four of the six that were calculated, one of them by only 0.07 eV, and the other two give no binding, since the vacancy hops. That too is weak, as it tests only a sign, and our rule for telling a hop was settled after those runs.", "doubts": ["A step of this wall has several routes, often within about a tenth of each other, which the methods rank differently. All follow the main method's here, so another's own barrier can be lower, the LDA's perhaps by a third."], "barrier_to_one_step_mJ_per_m2": {"r²SCAN+rVV10": 428.6, "r²SCAN": 402.8, "PBEsol": 414.9, "LDA": 474.5, "HSE06": 393.1}, "frame": "The wall lies in the xy plane, with the domain A above it and B below, and a step moves it upwards, so that B grows. From the non-polar parent, A's cations are shifted against its anions towards +x, and B's towards −x, and at a 90° wall both towards +z as well. A row is a line of atoms along x.", "in_r²SCAN+rVV10": {"single_domain": {"lattice_Å": {"a": 5.251, "b": 5.039, "c": 5.063}, "change_of_polarisation_as_the_wall_passes_by_Berry_phases_µC_per_cm2": 107.8}, "expansion_across_the_wall_pm": 4, "offset_of_A's_cation_lattice_from_B's_along_x_and_y_pm": [-15, 5], "form": "The wall has split in two. The polarisation reverses across one spacer layer, as in the antipolar phase (Pbca), and the extra layer lies within one domain, between polar layers of the same sign.", "rows_across_the_wall": {"columns": "element, height above the wall (Å), shift along x (Å) from the middle of its four cations in the cubic parent", "rows": ["O -8.9 0.576", "O -8.9 0.577", "O -6.3 0.003", "O -6.3 0.001", "O -3.8 0.602", "O -3.8 0.612", "O -1.3 0.015", "O -1.3 -0.018", "O 1.2 -0.580", "O 1.2 -0.538", "O 3.7 0.002", "O 3.7 -0.068", "O 6.3 -0.202", "O 6.3 -0.020", "O 8.8 -0.459", "O 8.8 -0.502"]}, "bonds_and_charges": {"about": "An ion's neighbours are the counter-ions within 1.27 times the mean of its three shortest bonds.", "in_a_domain": {"Hf": {"ions_by_number_of_neighbours": {"7": 2}, "shortest_mean_longest_bond_Å": [2.032, 2.144, 2.233], "least_and_most_Bader_charge": [2.73, 2.73]}, "Zr": {"ions_by_number_of_neighbours": {"7": 2}, "shortest_mean_longest_bond_Å": [2.031, 2.159, 2.246], "least_and_most_Bader_charge": [2.69, 2.69]}, "O": {"least_and_most_Bader_charge": [-1.36, -1.34]}}, "within_2.9_Å_of_the_wall": {"Hf": {"ions_by_number_of_neighbours": {"7": 3}, "shortest_mean_longest_bond_Å": [2.022, 2.145, 2.296], "least_and_most_Bader_charge": [2.73, 2.73]}, "Zr": {"ions_by_number_of_neighbours": {"7": 3}, "shortest_mean_longest_bond_Å": [2.019, 2.161, 2.307], "least_and_most_Bader_charge": [2.69, 2.7]}, "O": {"least_and_most_Bader_charge": [-1.37, -1.34]}}, "the_same_at_the_top_of_the_step": {"O": {"least_and_most_Bader_charge": [-1.38, -1.33]}, "Hf": {"ions_by_number_of_neighbours": {"6": 1, "7": 1}, "shortest_mean_longest_bond_Å": [2.029, 2.129, 2.258], "least_and_most_Bader_charge": [2.72, 2.73]}, "Zr": {"ions_by_number_of_neighbours": {"6": 1, "7": 1}, "shortest_mean_longest_bond_Å": [2.013, 2.143, 2.331], "least_and_most_Bader_charge": [2.7, 2.71]}}}, "step": {"wall's_area_in_the_cell_Å2": 26.6, "images'_energies_meV": [0, 62, 179, 188, 300, 263, 420, 553, 711, 643, 634, 638, 628, 659, 487, 363, 214, 170, 164, 52, -1], "share_of_the_step's_dipole_by_formal_charges": [0.0, -0.01, -0.06, -0.1, -0.01, 0.08, 0.1, 0.17, 0.27, 0.43, 0.46, 0.52, 0.62, 0.71, 0.82, 0.9, 0.9, 0.91, 0.95, 0.99, 1.0], "furthest_move": "O, by 1.75 Å", "order": "The cell's 2 moving rows go partly out of step."}}, "in_r²SCAN": {"lattice_Å": {"a": 5.266, "b": 5.051, "c": 5.078}, "change_of_polarisation_as_the_wall_passes_by_Berry_phases_µC_per_cm2": 103.7}, "in_PBEsol": {"lattice_Å": {"a": 5.242, "b": 5.034, "c": 5.056}, "change_of_polarisation_as_the_wall_passes_by_Berry_phases_µC_per_cm2": 108.8}, "band_edges": {"about": "On the k-mesh, with the potentials lined up in the middles of the domains.", "r²SCAN+rVV10": {"gap_of_a_single_domain_eV": 4.51, "gap_of_the_cell_with_walls_eV": 4.225, "shifts_of_its_valence_and_conduction_edges_eV": [0.17, -0.12]}, "HSE06": {"gap_of_a_single_domain_eV": 5.622, "gap_of_the_cell_with_walls_eV": 5.318, "shifts_of_its_valence_and_conduction_edges_eV": [0.18, -0.13]}}, "structure_in_r²SCAN+rVV10": {"about": "The atoms within 5.5 Å of the plane where the domains were joined, in Å.", "cell": [[5.063, 0.0, 0.0], [0.0, 5.251, 0.0], [-0.009, 0.004, 55.518]], "atoms": ["Hf -0.020 -0.192 -5.214", "Zr 2.511 2.773 -5.207", "O 1.832 1.957 -3.467", "O 4.372 0.674 -3.495", "O 1.840 4.578 -4.258", "O 4.384 3.301 -4.232", "Hf -0.042 2.428 -2.511", "Zr 2.488 0.152 -2.517", "O 1.212 1.237 -1.138", "O 3.759 1.343 -1.135", "O 1.179 3.976 -1.569", "O 3.726 3.854 -1.567", "Hf -0.079 -0.189 -0.194", "Zr 2.453 2.770 -0.187", "O 0.563 0.703 1.503", "O 3.108 1.931 1.528", "O 0.608 3.335 0.825", "O 3.146 4.554 0.791", "Hf -0.153 2.476 2.500", "Zr 2.378 0.111 2.492", "O 1.153 1.493 3.807", "O 3.691 1.100 3.826", "O 1.079 4.091 3.572", "O 3.625 3.752 3.574", "Hf -0.062 -0.054 4.928", "Zr 2.453 2.650 4.954"]}, "run_times": ["r²SCAN+rVV10 relaxation of the unit cell in our DFT code, with starts or steps proposed by the learned potential PET-MAD, and its Berry phases (12 atoms): 55 s on 8 vCPUs (AMD EPYC).", "r²SCAN+rVV10 relaxations and elastic bands of a clean wall in our DFT code, with starts or steps proposed by the learned potential PET-MAD (132 atoms): 9,127 s on 16 vCPUs (AMD EPYC).", "search for a wall's forms by the learned potential PET-MAD, with a rough term for long-range fields, 2 runs (132 atoms): 711 to 1,118 s each on 16 vCPUs (AMD EPYC).", "r²SCAN+rVV10 relaxation of a clean wall in our DFT code, with starts or steps proposed by the learned potential PET-MAD, 6 runs (132 atoms): 416 to 1,148 s each on 16 vCPUs (AMD EPYC, Intel Xeon).", "search for a wall's paths by the learned potential PET-MAD, with a rough term for long-range fields (132 atoms): 1,311 s on 16 vCPUs (Intel Xeon).", "r²SCAN+rVV10 elastic band of a clean wall in our DFT code, with starts or steps proposed by the learned potential PET-MAD and a rough term for long-range fields, 4 runs (132 atoms): 1,731 to 4,429 s each on 16 vCPUs (AMD EPYC).", "r²SCAN+rVV10 single points in our DFT code, with a search for lower electronic states (132 atoms): 1,102 s on 16 vCPUs (Intel Xeon 6975P-C).", "LDA relaxation of the unit cell in our DFT code, with starts or steps proposed by the learned potential PET-MAD, and its Berry phases (12 atoms): 55 s on 8 vCPUs (AMD EPYC).", "LDA single points in our DFT code, with a search for lower electronic states (132 atoms): 287 s on 16 vCPUs (Intel Xeon 6975P-C).", "HSE06 relaxation of the unit cell in our DFT code, with starts or steps proposed by the learned potential PET-MAD (12 atoms): 60 s on 8 vCPUs (AMD EPYC).", "HSE06 single points in our DFT code, with a search for lower electronic states (132 atoms): 146 s on one H100.", "r²SCAN relaxation of the unit cell in our DFT code, with starts or steps proposed by the learned potential PET-MAD, and its Berry phases (12 atoms): 61 s on 8 vCPUs (AMD EPYC).", "r²SCAN relaxations and elastic bands of a clean wall in our DFT code, with starts or steps proposed by the learned potential PET-MAD (132 atoms): 10,831 s on 16 vCPUs (AMD EPYC).", "r²SCAN relaxation of a clean wall in our DFT code, with starts or steps proposed by the learned potential PET-MAD, 2 runs (132 atoms): 171 to 359 s each on 16 vCPUs (AMD EPYC).", "r²SCAN elastic band of a clean wall in our DFT code, with starts or steps proposed by the learned potential PET-MAD and a rough term for long-range fields (132 atoms): 4,907 s on 16 vCPUs (Intel Xeon 6975P-C).", "r²SCAN single points in our DFT code, with a search for lower electronic states (132 atoms): 1,555 s on 16 vCPUs (AMD EPYC 9755).", "PBEsol relaxation of the unit cell in our DFT code, with starts or steps proposed by the learned potential PET-MAD, and its Berry phases (12 atoms): 62 s on 8 vCPUs (AMD EPYC).", "PBEsol relaxations and elastic bands of a clean wall in our DFT code, with starts or steps proposed by the learned potential PET-MAD (132 atoms): 6,136 s on 16 vCPUs (AMD EPYC).", "PBEsol relaxation of a clean wall in our DFT code, with starts or steps proposed by the learned potential PET-MAD, 2 runs (132 atoms): 152 to 343 s each on 16 vCPUs (AMD EPYC).", "PBEsol elastic band of a clean wall in our DFT code, with starts or steps proposed by the learned potential PET-MAD and a rough term for long-range fields, 2 runs (132 atoms): 2,192 to 4,369 s each on 16 vCPUs (Intel Xeon 6975P-C).", "PBEsol single points in our DFT code, with a search for lower electronic states (132 atoms): 274 s on 16 vCPUs (Intel Xeon 6975P-C)."]}